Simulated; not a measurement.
{"formula": "Rb2KCrH6", "space_group": "Fm-3m", "property": "band gap", "method": {"name": "HSE06, without phonons or spin–orbit coupling", "program": "dft", "known_error": "In our tests on 44 magnetic insulators of 3d metals, HSE06 missed the measured gap, mostly an edge of absorption, by 0.7 eV on average, and was usually too wide."}, "notes": ["Whether the gap is direct is judged in the zone of the magnetic cell, which is twice as large as the crystal's primitive cell and folds its bands.", "HSE06 can open a false gap in a magnetic chalcogenide, pnictide or intermetallic compound of V, Cr, Fe, Co or Ni that is really a metal, or make a real gap far too wide: in one of our tests three times the measured one.", "Excitations within a partly filled d shell can absorb light far below this gap.", "The remaining notes are on the crystal's structure and ground state.", "r²SCAN can choose the wrong magnetic order, or give one to a crystal that really has none."], "structure": {"cell": {"a": 8.662}, "sites": [["Rb", "8c", 0.25, 0.25, 0.25], ["K", "4a", 0, 0, 0], ["Cr", "4b", 0.5, 0.5, 0.5], ["H", "24e", 0.2981, 0, 0]], "relaxed_in": "r²SCAN", "starting_structure": "a calculated one from the Alexandria database"}, "values": {"band_gap_eV": 5.12, "gap_type": "direct", "least_direct_gap_eV": 5.12}, "ground_state": {"method": "r²SCAN", "program": "dft", "energy_above_hull_meV_per_atom": 0, "band_gap_eV": 3.39, "magnetic_order": "antiferromagnetic"}, "run_times": {"this_property": ["HSE06 single point with band energies (20 atoms, 25 k-points, bands at 3 k-points, spin-polarised): 19 s on 16 vCPUs (Intel Xeon)."]}}